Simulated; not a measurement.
{"formula": "Ca2GaTaO6", "space_group": "P2_1/c", "property": "electronic permittivity and Born charges", "method": {"name": "HSE06 perturbation theory, with the ions held, on the structure from r²SCAN", "program": "dft", "known_error": "In our tests of HSE06 on 19 crystals without moments, the electronic permittivity was typically 2% from the measured one, and at worst 35% too low."}, "notes": ["The indices and the reflectance, at normal incidence, hold well below the gap and above the vibrations, and the polarisability is by Clausius and Mossotti's relation. A single permittivity is a mean over directions, and the single index and the reflectance follow from the mean electronic permittivity. The principal indices are listed lowest first, and the birefringence is their spread.", "Tensors have x along a and y in the plane of a and b, and a Born tensor is that of the atom at its site's listed position, with a row for each direction of the field. An element's sites are numbered in the structure's order.", "The structure's stability wasn't tested in HSE06.", "The values leave out spin–orbit coupling.", "The remaining notes are on the crystal's structure and ground state.", "In a wide-gap oxide of Ti, V, Nb, Ta, Mo or W, the gap in r²SCAN is typically 0 to 15% below the measured edge of absorption, by our tests."], "structure": {"cell": {"a": 5.404, "b": 5.514, "c": 9.388, "beta": 124.96}, "sites": [["Ca", "4e", 0.2383, 0.045, 0.7486], ["Ga", "2a", 0, 0, 0], ["Ta", "2d", 0.5, 0, 0.5], ["O", "4e", 0.1639, 0.2073, 0.4573], ["O", "4e", 0.2494, 0.7086, 0.4555], ["O", "4e", 0.3332, 0.023, 0.2498]], "relaxed_in": "r²SCAN", "starting_structure": "a guess, made by putting other elements into a known structure and scaling its cell"}, "values": {"electronic_permittivity": 3.97, "refractive_index": 1.99, "principal_refractive_indices": [1.985, 1.993, 1.998], "birefringence": 0.014, "reflectance_below_the_gap": 0.11, "electronic_polarisability_Å3_per_formula_unit": 13.6, "electronic_permittivity_tensor": [[3.98, 0, 0.02], [0, 3.97, 0], [0.02, 0, 3.96]], "born_charges_e": [{"site": "Ca", "mean": 2.43, "tensor": [[2.47, 0.11, 0.08], [0.14, 2.42, 0.03], [-0.05, 0.11, 2.41]]}, {"site": "Ga", "mean": 3.99, "tensor": [[3.94, 0.29, -0.4], [-0.25, 4.05, 0.02], [0.36, 0.11, 3.98]]}, {"site": "Ta", "mean": 6.33, "tensor": [[6.35, 0.29, 0.38], [-0.1, 6.32, -0.1], [-0.19, -0.1, 6.33]]}, {"site": "O1", "mean": -2.52, "tensor": [[-3.07, 0.96, -0.17], [1.01, -2.65, 0.16], [-0.18, 0.07, -1.85]]}, {"site": "O2", "mean": -2.54, "tensor": [[-2.59, -1.01, -0.2], [-1.0, -3.17, -0.31], [-0.2, -0.23, -1.86]]}, {"site": "O3", "mean": -2.53, "tensor": [[-1.96, 0.01, 0.3], [0.11, -1.78, 0.11], [0.35, 0.15, -3.86]]}]}, "ground_state": {"method": "r²SCAN", "program": "dft", "energy_above_hull_meV_per_atom": 0, "magnetic_order": "none"}, "run_times": {"this_property": ["HSE06 single point (20 atoms, 12 k-points): 11 s on 16 vCPUs (AMD EPYC).", "HSE06 DFPT permittivity and Born charges with their ground state (20 atoms, 12 k-points, further k-points of its own for the field's response): 82 s on 16 vCPUs (AMD EPYC).", "Together these used 25 vCPU-minutes."]}}